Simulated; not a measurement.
{"formula": "Ti4InGaC2", "space_group": "P-6m2", "property": "Bader charges", "method": {"name": "r²SCAN, with Bader's analysis of the density", "program": "our DFT code", "known_error": "In our tests on over 100 crystals, our DFT code's and VASP's mean charges of an element differed by 0.01 e in the median, and by about 0.3 e at most, in perchlorates, where our DFT code's match a calculation with all the electrons."}, "notes": ["A Bader charge is not an oxidation state: in a salt it's usually smaller, and in an alloy it also counts how the atoms share the space.", "Our own script averages the atoms' charges, and gives any maximum of the density on a bond between two like atoms of a non-metal or metalloid to those atoms.", "Electrons between the atoms, as in an electride, count as an atom's unless the density has a maximum there."], "structure": {"cell": {"a": 3.101, "c": 13.749}, "sites": [["Ti", "2g", 0, 0, 0.3408], ["Ti", "2h", "1/3", "2/3", 0.177], ["In", "1a", 0, 0, 0], ["Ga", "1d", "1/3", "2/3", 0.5], ["C", "2i", "2/3", "1/3", 0.258]], "relaxed_in": "r²SCAN", "starting_structure": "a calculated one from the Open Quantum Materials Database"}, "values": {"mean_charges_e": {"Ti": 1.5, "In": -0.83, "Ga": -0.96, "C": -2.11}, "mean_basin_volumes_Å3": {"Ti": 9.9, "In": 25.5, "Ga": 22.4, "C": 13.4}}, "ground_state": {"method": "r²SCAN", "program": "our DFT code", "energy_above_hull_meV_per_atom": 4, "magnetic_order": "none"}, "run_times": {"this_property": ["Our DFT code, r²SCAN single point with Bader charges (8 atoms, 1,024 k-points): 27 s on 4 vCPUs (AMD EPYC)."]}}